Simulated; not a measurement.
{"formula": "Cs3Ca2Br3Cl4", "space_group": "Immm", "property": "spin–orbit splittings at the band edges", "method": {"name": "r²SCAN with spin–orbit coupling", "program": "dft", "known_error": "In our tests on 11 semiconductors with no atom heavier than tellurium, r²SCAN's split-off energies were typically 5% under the measured ones (in Carrier and Wei, arXiv:cond-mat/0403409), while its gaps are usually too narrow, and its spin splittings have had only one test against measurement (Sakano et al., arXiv:1205.3005)."}, "notes": ["The bands, and so the gap, were made self-consistent with spin–orbit coupling, with no atom moved.", "The crystal has an inversion, which with time reversal keeps every level twofold, so no band's spins are split.", "Coordinates of k are in the reciprocal axes of the conventional cell.", "The remaining notes are on the crystal's structure and ground state.", "The gap of a halide in r²SCAN+rVV10 is typically 25 to 35% too narrow, by our tests."], "structure": {"cell": {"a": 5.35, "b": 5.63, "c": 28.39}, "sites": [["Cs", "2a", 0, 0, 0], ["Cs", "4i", 0, 0, 0.1845], ["Ca", "4i", 0, 0, 0.3982], ["Br", "2c", 0.5, 0.5, 0], ["Br", "4j", 0.5, 0, 0.0957], ["Cl", "4i", 0, 0, 0.304], ["Cl", "4j", 0.5, 0, 0.4005]], "relaxed_in": "r²SCAN+rVV10", "starting_structure": "a calculated one from the Alexandria database"}, "values": {"r²SCAN_gap_without_the_coupling_eV": 5.4, "r²SCAN_gap_with_the_coupling_eV": 5.33, "valence_top_at": "zone-boundary point k = (0.5, 0.5, 0)", "conduction_bottom_at": "Γ", "valence_spin_splitting_meV": 0, "valence_spin_splitting_coefficient_α_eV_Å": 0, "conduction_spin_splitting_meV": 0, "conduction_spin_splitting_coefficient_α_eV_Å": 0}, "ground_state": {"method": "r²SCAN+rVV10", "program": "dft", "energy_above_hull_meV_per_atom": 31, "magnetic_order": "none"}, "notes_on_the_results": {"notes": ["Without the coupling, neither edge is a threefold level that lies clear of the other bands, so no split-off energy is given."]}, "run_times": {"this_property": ["r²SCAN single point, 2 runs (12 atoms): 19 s (25 k-points) and 34 s (96 k-points) on 4 vCPUs (Intel Xeon).", "r²SCAN single point with band energies (12 atoms, 25 k-points, bands at 47 k-points): 12 s on 16 vCPUs (Intel Xeon).", "r²SCAN single point with band energies (12 atoms, 25 k-points, bands at 15 k-points): 21 s on 4 vCPUs (Intel Xeon).", "r²SCAN+SOC single point with band energies (12 atoms, 25 k-points, with a search for the band edges over many further k-points): 25 s on 16 vCPUs (Intel Xeon).", "Together these used 15 vCPU-minutes."]}}